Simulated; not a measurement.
{"material": "PtPb₄ on Ge(111)", "family": "metallic compounds on silicon and germanium", "design": {"semiconductor": "Ge", "face": "(111)", "contact": "PtPb4"}, "name": "PtPb₄ on Ge(111)", "semiconductor": "Ge", "semiconductor_face": "(111)", "contact": "PtPb4", "contact_structure": "relaxed from COD 1539051", "contact_space_group": "P4/nbm", "spin": "none, so any magnetic order is left out", "terminating_element": null, "segregated_element": null, "method": "Periodic cells of alternating semiconductor and contact, each with two interfaces and its own orientation of the contact, which takes the strain. The learned potential PET-MAD chose each cell's endings and arrangement. Our DFT code then relaxed all but the semiconductor's middle in r²SCAN (PAW, 480 eV). A barrier joins r²SCAN's Fermi level to the bulk's HSE06 band edges through the electrostatic potential in that middle, with spin–orbit coupling in the valence edge. It and the interface energy are means of the cell's two interfaces. The interface energy is against the bulk semiconductor and the strained contact, whose strain energy is the learned potential's, at the chemical potentials given, which are in the middle of any range that is left free, and against the pure element for any added atoms. That with no reservoir has each cell at the potentials that favour it least, of those that the two crystals allow. A relaxation has settled once its forces are under 0.12 eV/Å and the next step promises under 0.03 eV, or once they are under 0.35 eV/Å and two steps have gained under 0.03 eV.", "check_against_measurements": {"summary": "This method failed its comparison with measurements on such contacts. Against published barriers of 12 compound contacts on Si and Ge, half of them sputtered nitrides and most with one reading, it was 0.30 eV off (root mean square). The difference between two contacts was 0.36 eV off, which is worse than the 0.26 eV of predicting none, and had the right sign in only 7 of 18 pairs that differ by 0.2 eV or more. Three of the nitrides, including the worst miss, had an amorphous layer at the interface, which the calculation lacks, but it fails without them too. SiGe and interface energies are unchecked. So these values are this method's, and aren't known to be a real contact's.", "properties": {}}, "known_limit": "In the comparison with measurements, six of the seven contacts on Ge whose electron barriers were calculated under 0.35 eV measure 0.49 to 0.60 eV. So a low calculated electron barrier on Ge, or a high one for holes, is probably not a real contact's.", "notes": ["with one cell, the barrier is that of the arrangement found, and another search could give a different one", "every interface is clean and at 0 K; the search lets the outer 3 to 4 Å of each crystal mix, which for a reactive metal can take up most or all of the contact, as that may be only 11 Å thick", "the search is short and can miss the lowest arrangement, and the barriers have no image lowering or band bending", "the k-mesh is shifted to leave out the zone's centre, so states at a band's very edge aren't sampled; a negative barrier means that the Fermi level lies in the band, and its size is rough", "VASP supplied the band edges' small steps from the k-mesh to the true extrema, and the spin–orbit shift"], "electron_barrier_eV": 0.62, "hole_barrier_eV": 0.03, "hse06_band_gap_eV": 0.65, "interface_energy_J_per_m2": 0.46, "interface_energy_with_no_reservoir_J_per_m2": 0.54, "values_are": "means over the cells", "cells_without_a_result": 0, "barrier_standard_error_eV": 0.14, "barrier_standard_error_is": "from the 0.14 eV by which such a contact's cells usually scatter", "chemical_potentials_against_the_elements_eV": {"Ge": 0.0, "Pt": -0.42, "Pb": -0.1}, "cells": [{"contact_face": "(100)", "contact_strains_percent": [3.1, -0.9], "area_angstrom2": 83.7, "formula": "Ge96Pb32Pt10", "electron_barrier_eV": 0.62, "hole_barrier_eV": 0.03, "interface_energy_J_per_m2": 0.46, "k_mesh": [4, 2, 1], "largest_force_eV_per_angstrom": 0.055, "relaxation_settled": true, "thickest_mixed_layer_angstrom": 0.0, "contact_atoms": 42, "contact_atoms_over_3.6_angstrom_from_the_semiconductors": 30, "structure_from_the_learned_potential": {"lattice_angstrom": [[0.0, 6.951, 0.0], [-12.04, 0.0, 0.0], [4.01, -1.435, 40.286]], "species": ["Pb", "Pb", "Pb", "Pb", "Pb", "Pb", "Pb", "Pb", "Pt", "Pt", "Ge", "Ge", "Ge", "Ge", "Ge", "Ge", "Ge", "Ge", "Ge", "Ge", "Ge", "Ge", "Ge", "Ge", "Ge", "Ge", "Ge", "Ge", "Ge", "Ge", "Ge", "Ge", "Ge", "Ge", "Ge", "Ge", "Ge", "Ge", "Ge", "Ge", "Ge", "Ge", "Ge", "Ge", "Ge", "Ge", "Ge", "Ge", "Ge", "Ge", "Ge", "Ge", "Ge", "Ge", "Ge", "Ge", "Ge", "Ge", "Ge", "Ge", "Ge", "Ge", "Ge", "Ge", "Ge", "Ge", "Ge", "Ge", "Ge", "Ge", "Ge", "Ge", "Ge", "Ge", "Ge", "Ge", "Ge", "Ge", "Ge", "Ge", "Ge", "Ge", "Ge", "Ge", "Ge", "Ge", "Ge", "Ge", "Ge", "Ge", "Ge", "Ge", "Ge", "Ge", "Ge", "Ge", "Ge", "Ge", "Ge", "Ge", "Ge", "Ge", "Ge", "Ge", "Ge", "Ge", "Pt", "Pt", "Pb", "Pb", "Pb", "Pb", "Pb", "Pb", "Pb", "Pb", "Pt", "Pt", "Pb", "Pb", "Pb", "Pb", "Pb", "Pb", "Pb", "Pb", "Pt", "Pt", "Pb", "Pb", "Pb", "Pb", "Pb", "Pb", "Pb", "Pb", "Pt", "Pt"], "cartesian_positions_angstrom": [[-1.758, 3.964, -15.753], [-10.244, 0.934, -15.752], [-7.591, 3.727, -15.658], [-4.441, 1.216, -15.652], [-10.487, 4.714, -14.625], [-1.582, 0.164, -14.618], [-4.662, 4.85, -14.482], [-7.352, 0.054, -14.465], [0.004, 2.414, -14.371], [-6.032, 2.455, -13.734], [-1.99, 5.861, -12.038], [-4.132, 2.296, -12.02], [-10.052, 5.807, -11.984], [-12.0, 2.302, -11.982], [-7.909, 2.337, -11.97], [-5.992, 5.819, -11.953], [-2.037, 3.488, -11.272], [-9.984, 3.483, -11.137], [-8.028, 0.018, -11.09], [-3.996, 0.024, -11.08], [-12.038, 6.945, -11.057], [-5.998, 3.538, -10.99], [-2.017, 3.479, -8.732], [-10.014, 3.462, -8.652], [-3.999, 6.954, -8.616], [-8.031, 6.944, -8.618], [-12.035, 6.948, -8.601], [-6.013, 3.482, -8.538], [-0.004, 4.613, -7.816], [-2.002, 1.18, -7.798], [-3.986, 4.637, -7.784], [-10.028, 1.157, -7.781], [-6.017, 1.146, -7.782], [-8.035, 4.633, -7.774], [-6.02, 1.158, -5.325], [-8.027, 4.634, -5.325], [-2.007, 1.158, -5.325], [-4.013, 4.634, -5.325], [-10.033, 1.158, -5.325], [0.0, 4.634, -5.325], [-4.013, 2.317, -4.506], [-6.02, 5.793, -4.506], [0.0, 2.317, -4.506], [-2.007, 5.793, -4.506], [-8.027, 2.317, -4.506], [-10.033, 5.793, -4.506], [-4.013, 2.317, -2.048], [-6.02, 5.793, -2.048], [0.0, 2.317, -2.048], [-2.007, 5.793, -2.048], [-8.027, 2.317, -2.048], [-10.033, 5.793, -2.048], [-2.007, 3.476, -1.229], [-4.013, 6.951, -1.229], [-10.033, 3.476, -1.229], [0.0, 6.951, -1.229], [-6.02, 3.476, -1.229], [-8.027, 6.951, -1.229], [-2.007, 3.476, 1.229], [-4.013, 6.951, 1.229], [-10.033, 3.476, 1.229], [0.0, 6.951, 1.229], [-6.02, 3.476, 1.229], [-8.027, 6.951, 1.229], [0.0, 4.634, 2.048], [-2.007, 1.158, 2.048], [-8.027, 4.634, 2.048], [-10.033, 1.158, 2.048], [-4.013, 4.634, 2.048], [-6.02, 1.158, 2.048], [0.0, 4.634, 4.506], [-2.007, 1.158, 4.506], [-8.027, 4.634, 4.506], [-10.033, 1.158, 4.506], [-4.013, 4.634, 4.506], [-6.02, 1.158, 4.506], [-10.033, 5.793, 5.325], [0.0, 2.317, 5.325], [-6.02, 5.793, 5.325], [-8.027, 2.317, 5.325], [-2.007, 5.793, 5.325], [-4.013, 2.317, 5.325], [-10.055, 5.793, 7.771], [-8.033, 2.329, 7.78], [-6.002, 5.79, 7.782], [-12.046, 2.319, 7.782], [-4.018, 2.297, 7.798], [-2.021, 5.816, 7.818], [-8.032, 6.942, 8.524], [-2.013, 3.481, 8.604], [-10.049, 3.483, 8.617], [-6.017, 3.473, 8.617], [-12.032, 0.016, 8.657], [-4.036, 6.95, 8.733], [-8.027, 6.894, 10.968], [-2.025, 3.484, 11.059], [-10.053, 3.461, 11.088], [-6.025, 3.456, 11.082], [-12.0, 0.003, 11.144], [-4.071, 6.949, 11.274], [-8.022, 4.618, 11.953], [-1.988, 1.174, 11.983], [-9.915, 1.146, 11.978], [-0.038, 4.626, 11.98], [-6.177, 1.183, 12.022], [-4.019, 4.571, 12.037], [-8.056, 1.061, 13.768], [-2.018, 1.071, 14.371], [-9.372, 3.46, 14.474], [-6.683, 5.614, 14.476], [-3.601, 3.323, 14.619], [-0.462, 5.724, 14.622], [-6.456, 2.294, 15.668], [-9.619, 6.726, 15.67], [-0.226, 2.554, 15.753], [-3.781, 6.482, 15.76], [-2.022, 4.5, 16.795], [-8.012, 4.515, 16.835], [-9.527, 2.27, 17.923], [-3.435, 2.187, 17.934], [-0.588, 6.818, 17.933], [-6.516, 6.761, 17.927], [-9.568, 5.789, 18.957], [-3.524, 5.69, 19.047], [-0.495, 3.325, 19.041], [-6.48, 3.244, 18.971], [-2.008, 1.034, 20.163], [-8.025, 1.037, 20.126], [-9.546, 3.324, 21.246], [-3.546, 3.232, 21.338], [-0.46, 5.783, 21.32], [-6.506, 5.699, 21.244], [-9.452, 6.826, 22.353], [-3.504, 6.758, 22.373], [-0.496, 2.261, 22.362], [-6.604, 2.197, 22.355], [-1.99, 4.511, 23.454], [-8.034, 4.517, 23.486]]}, "structure_relaxed_in_r2scan": {"lattice_angstrom": [[0.0, 6.951, 0.0], [-12.04, 0.0, 0.0], [4.037, -1.432, 40.182]], "species": ["Pb", "Pb", "Pb", "Pb", "Pb", "Pb", "Pb", "Pb", "Pt", "Pt", "Ge", "Ge", "Ge", "Ge", "Ge", "Ge", "Ge", "Ge", "Ge", "Ge", "Ge", "Ge", "Ge", "Ge", "Ge", "Ge", "Ge", "Ge", "Ge", "Ge", "Ge", "Ge", "Ge", "Ge", "Ge", "Ge", "Ge", "Ge", "Ge", "Ge", "Ge", "Ge", "Ge", "Ge", "Ge", "Ge", "Ge", "Ge", "Ge", "Ge", "Ge", "Ge", "Ge", "Ge", "Ge", "Ge", "Ge", "Ge", "Ge", "Ge", "Ge", "Ge", "Ge", "Ge", "Ge", "Ge", "Ge", "Ge", "Ge", "Ge", "Ge", "Ge", "Ge", "Ge", "Ge", "Ge", "Ge", "Ge", "Ge", "Ge", "Ge", "Ge", "Ge", "Ge", "Ge", "Ge", "Ge", "Ge", "Ge", "Ge", "Ge", "Ge", "Ge", "Ge", "Ge", "Ge", "Ge", "Ge", "Ge", "Ge", "Ge", "Ge", "Ge", "Ge", "Ge", "Ge", "Pt", "Pt", "Pb", "Pb", "Pb", "Pb", "Pb", "Pb", "Pb", "Pb", "Pt", "Pt", "Pb", "Pb", "Pb", "Pb", "Pb", "Pb", "Pb", "Pb", "Pt", "Pt", "Pb", "Pb", "Pb", "Pb", "Pb", "Pb", "Pb", "Pb", "Pt", "Pt"], "cartesian_positions_angstrom": [[-1.773, 3.959, -15.785], [-10.279, 0.998, -15.67], [-7.62, 3.676, -15.543], [-4.477, 1.247, -15.54], [-10.51, 4.793, -14.566], [-1.619, 0.114, -14.536], [-4.641, 4.909, -14.477], [-7.371, 0.006, -14.426], [-0.055, 2.453, -14.332], [-6.027, 2.456, -13.554], [-1.968, 5.877, -11.956], [-4.079, 2.331, -11.951], [-10.076, 5.835, -11.922], [-12.0, 2.326, -11.929], [-7.963, 2.375, -11.921], [-5.997, 5.85, -11.907], [-2.012, 3.514, -11.225], [-10.009, 3.514, -11.095], [-8.046, 0.038, -11.077], [-3.984, 0.043, -11.067], [-12.039, 6.979, -11.01], [-6.002, 3.561, -10.993], [-2.013, 3.479, -8.696], [-10.023, 3.464, -8.62], [-3.997, 6.952, -8.604], [-8.042, 6.946, -8.602], [-12.037, 6.964, -8.567], [-6.015, 3.46, -8.522], [-0.007, 4.623, -7.81], [-2.007, 1.177, -7.789], [-3.987, 4.631, -7.792], [-10.032, 1.159, -7.772], [-6.019, 1.125, -7.786], [-8.039, 4.627, -7.784], [-6.02, 1.158, -5.325], [-8.027, 4.634, -5.325], [-2.007, 1.158, -5.325], [-4.013, 4.634, -5.325], [-10.033, 1.158, -5.325], [0.0, 4.634, -5.325], [-4.013, 2.317, -4.506], [-6.02, 5.793, -4.506], [0.0, 2.317, -4.506], [-2.007, 5.793, -4.506], [-8.027, 2.317, -4.506], [-10.033, 5.793, -4.506], [-4.013, 2.317, -2.048], [-6.02, 5.793, -2.048], [0.0, 2.317, -2.048], [-2.007, 5.793, -2.048], [-8.027, 2.317, -2.048], [-10.033, 5.793, -2.048], [-2.007, 3.476, -1.229], [-4.013, 6.951, -1.229], [-10.033, 3.476, -1.229], [0.0, 6.951, -1.229], [-6.02, 3.476, -1.229], [-8.027, 6.951, -1.229], [-2.007, 3.476, 1.229], [-4.013, 6.951, 1.229], [-10.033, 3.476, 1.229], [0.0, 6.951, 1.229], [-6.02, 3.476, 1.229], [-8.027, 6.951, 1.229], [0.0, 4.634, 2.048], [-2.007, 1.158, 2.048], [-8.027, 4.634, 2.048], [-10.033, 1.158, 2.048], [-4.013, 4.634, 2.048], [-6.02, 1.158, 2.048], [0.0, 4.634, 4.506], [-2.007, 1.158, 4.506], [-8.027, 4.634, 4.506], [-10.033, 1.158, 4.506], [-4.013, 4.634, 4.506], [-6.02, 1.158, 4.506], [-10.033, 5.793, 5.325], [0.0, 2.317, 5.325], [-6.02, 5.793, 5.325], [-8.027, 2.317, 5.325], [-2.007, 5.793, 5.325], [-4.013, 2.317, 5.325], [-10.046, 5.803, 7.786], [-8.028, 2.354, 7.788], [-5.995, 5.8, 7.794], [-12.04, 2.32, 7.774], [-4.015, 2.304, 7.792], [-2.014, 5.809, 7.812], [-8.023, 6.969, 8.527], [-2.005, 3.468, 8.572], [-10.052, 3.484, 8.607], [-6.006, 3.48, 8.61], [-12.03, 0.017, 8.627], [-4.021, 6.953, 8.7], [-8.015, 6.878, 11.002], [-2.006, 3.46, 11.018], [-10.056, 3.448, 11.086], [-5.996, 3.445, 11.075], [-12.016, -0.027, 11.104], [-4.023, 6.925, 11.234], [-8.009, 4.59, 11.918], [-1.968, 1.162, 11.937], [-9.971, 1.112, 11.935], [-0.044, 4.604, 11.935], [-6.093, 1.157, 11.96], [-3.978, 4.56, 11.964], [-8.034, 1.038, 13.573], [-2.066, 1.04, 14.34], [-9.372, 3.498, 14.444], [-6.641, 5.545, 14.496], [-3.62, 3.385, 14.555], [-0.479, 5.649, 14.583], [-6.479, 2.253, 15.555], [-9.623, 6.77, 15.565], [-0.25, 2.493, 15.684], [-3.771, 6.492, 15.817], [-2.027, 4.438, 16.764], [-8.033, 4.509, 16.823], [-9.537, 2.224, 17.897], [-3.515, 2.227, 17.985], [-0.563, 6.769, 17.922], [-6.526, 6.791, 17.918], [-9.583, 5.759, 18.862], [-3.525, 5.676, 19.01], [-0.483, 3.28, 18.973], [-6.501, 3.303, 18.91], [-2.011, 1.016, 20.11], [-8.034, 1.05, 20.102], [-9.541, 3.341, 21.205], [-3.562, 3.256, 21.355], [-0.47, 5.718, 21.3], [-6.5, 5.738, 21.232], [-9.524, 6.792, 22.238], [-3.51, 6.792, 22.314], [-0.5, 2.232, 22.285], [-6.581, 2.24, 22.29], [-2.004, 4.51, 23.384], [-8.03, 4.577, 23.447]]}}], "notes_on_the_results": {"notes": ["the search could add or remove atoms at the chemical potentials given, as if from a reservoir, and the interface energy includes what that gained; had the two crystals been their only source, with pure elements left over, the same cells would give 0.54 J/m², or less if those elements reacted in turn"]}, "run_times": ["structure search with the learned potential PET-MAD (138 atoms): 598 s on 16 vCPUs (AMD EPYC).", "r²SCAN relaxation in our DFT code (138 atoms): 251 s on 16 vCPUs (AMD EPYC).", "r²SCAN single point in our DFT code (138 atoms): 1,247 s on 16 vCPUs (Intel Xeon)."]}